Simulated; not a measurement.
{"formula": "BaNi2P2", "space_group": "I4/mmm", "property": "core-level binding energy in X-ray photoemission", "of": {"line": "Ba 3d5/2"}, "method": {"name": "HSE06 without the valence electrons' spin–orbit coupling, with a core electron lifted to the Fermi level on one atom in a supercell of 45 atoms, and the valence electrons relaxed (ΔSCF)", "program": "dft", "known_error": "In our tests without moments, this calculation in HSE06 put 15 measured lines of elements past Ti too low by 0.4 to 2.8 eV, and in our runs it put the 3d lines of Ba and Cs about 5 eV below estimates that add r²SCAN's shift to the metal's measured line, so only differences between one element's crystals should be set against measurements."}, "notes": ["The energies are the calculation's own, with no measured line to set their scale. In the supercell, the DFT code's search for a lower state of the electrons was off. Satellites, vibrations and surfaces are left out."], "structure": {"cell": {"a": 3.906, "c": 12.024}, "sites": [["Ba", "2a", 0, 0, 0], ["Ni", "4d", 0, 0.5, 0.25], ["P", "4e", 0, 0, 0.3398]], "relaxed_in": "r²SCAN", "starting_structure": "a calculated one from the Materials Project"}, "values": {"binding_energy_from_the_fermi_level_eV": 775.61, "counted_from": "the Fermi level"}, "ground_state": {"method": "r²SCAN", "program": "dft", "energy_above_hull_meV_per_atom": 0, "magnetic_order": "none"}, "notes_on_the_results": {"notes": ["The same calculation in plain r²SCAN gives 778.57 eV. Part of that difference is the core's own, and alike in all of the element's crystals."]}, "run_times": {"this_property": ["HSE06 single point (5 atoms, 243 k-points): 24 s on 16 vCPUs (AMD EPYC).", "HSE06 ΔSCF core-level binding energy from a ground state and a spin-polarised core-hole run (45 atoms, 3×3×3 k-mesh): 25 min on 32 vCPUs (AMD EPYC).", "r²SCAN single point (5 atoms, 243 k-points): 3 s on 4 vCPUs (AMD EPYC).", "r²SCAN ΔSCF core-level binding energy from a ground state and a spin-polarised core-hole run (45 atoms, 3×3×3 k-mesh): 50 s on 16 vCPUs (AMD EPYC).", "Together these used 14 vCPU-hours."]}}